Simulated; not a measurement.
{"material": "amorphous Si₆₈Li₂₁Y₁₁ oxide", "nominal_atomic_percent": {"Li": 7.98, "O": 61.98, "Si": 25.86, "Y": 4.18}, "how_its_cells_were_made": "The learned potential PET-MAD-S 1.6 cooled 6 melts of about 99 atoms (starting temperature 4300 to 4500 K) at 120 K/ps, with its pressure corrected to DFT's, to 45% of their starting temperature, and then to 300 K in a few ps. VASP, in r²SCAN+rVV10 without spin, then relaxed each glass's atoms and volume at 0 K. Springs kept the hot anions from pairing. So fast a quench leaves more disorder than a real glass has, and the composition may really crystallise or unmix.", "cell": "Number 6 of 6. One cell's values scatter about the glass's.", "atoms_in_the_cell": {"Li": 7, "O": 61, "Si": 25, "Y": 5}, "structure": {"method": "A learned potential's quench, last relaxed in r²SCAN+rVV10 by our DFT code.", "cubic_cell_side_angstrom": 11.098, "positions_angstrom": {"Li": [[6.13, 7.38, 5.71], [3.73, 6.23, 4.29], [0.1, 9.35, 7.7], [5.8, 9.52, 0.86], [7.88, 8.67, 10.01], [1.19, 1.05, 8.55], [8.42, 7.93, 1.37]], "O": [[2.95, 10.94, 4.56], [10.9, 3.62, 7.18], [2.79, 8.14, 10.55], [4.47, 1.36, 8.29], [10.05, 10.99, 0.58], [7.69, 9.6, 0.6], [1.84, 1.24, 6.59], [10.02, 5.45, 4.92], [5.47, 6.86, 4.14], [3.01, 7.82, 4.8], [7.66, 1.12, 0.62], [5.38, 3.9, 3.32], [6.08, 4.52, 8.31], [7.86, 4.99, 3.56], [9.63, 7.54, 6.5], [9.22, 5.98, 8.52], [10.26, 4.02, 2.82], [7.31, 3.24, 10.14], [3.96, 0.9, 2.42], [6.19, 10.52, 7.87], [9.57, 2.89, 0.56], [9.6, 1.98, 5.48], [11.09, 7.79, 4.43], [4.27, 10.06, 9.57], [9.75, 1.52, 2.89], [5.76, 5.38, 10.77], [5.59, 10.95, 4.27], [1.32, 7.49, 2.23], [10.96, 10.93, 8.6], [7.47, 2.42, 3.94], [2.44, 1.66, 9.93], [4.29, 2.07, 4.88], [10.29, 9.0, 2.19], [3.66, 10.35, 7.01], [0.87, 2.39, 1.67], [3.31, 4.46, 4.99], [9.26, 1.83, 8.15], [4.14, 7.73, 8.24], [1.4, 10.42, 1.55], [6.45, 6.92, 1.69], [8.21, 3.76, 6.8], [1.32, 9.7, 6.29], [7.73, 8.32, 8.08], [5.46, 8.0, 10.61], [7.28, 6.18, 6.69], [0.24, 8.8, 10.88], [8.76, 10.56, 7.13], [4.63, 8.71, 2.27], [0.99, 7.8, 8.58], [7.19, 3.52, 1.54], [5.81, 4.09, 5.83], [7.01, 8.89, 3.25], [0.89, 6.17, 10.49], [0.88, 6.19, 6.47], [2.8, 3.53, 8.08], [6.94, 9.23, 5.76], [4.6, 3.21, 10.07], [9.75, 6.57, 2.54], [7.94, 7.03, 10.73], [8.48, 10.86, 9.62], [8.23, 11.05, 4.31]], "Si": [[1.25, 7.71, 10.21], [9.44, 5.24, 3.43], [7.41, 9.7, 7.24], [10.73, 6.74, 5.59], [5.8, 7.78, 2.91], [9.51, 2.82, 6.9], [8.78, 1.47, 4.17], [6.46, 6.78, 0.07], [2.35, 10.89, 6.13], [5.95, 4.09, 9.85], [10.96, 7.65, 2.8], [4.26, 0.71, 3.97], [6.95, 10.07, 4.34], [4.16, 8.39, 9.7], [9.46, 0.25, 8.41], [3.54, 2.48, 9.07], [8.47, 10.89, 0.16], [4.68, 3.66, 4.77], [4.64, 10.87, 8.2], [11.09, 9.82, 1.01], [10.44, 2.67, 1.94], [6.96, 3.72, 3.11], [8.48, 6.95, 7.52], [7.96, 2.69, 0.41], [6.86, 4.6, 6.92]], "Y": [[2.67, 8.96, 3.09], [0.17, 5.55, 8.61], [2.51, 7.9, 6.81], [2.39, 1.18, 0.96], [1.82, 3.37, 6.23]]}}, "density": {"method": "The volume that VASP's r²SCAN+rVV10 gave after the learned potential's quench.", "known_error": "It was 4% from the measured density (root mean square) in 45 oxide glasses and dense films.", "g_per_cm3": 2.64}, "thermal_conductivity": {"method": "Calculated by the harmonic theory of Allen and Feldman, in r²SCAN+rVV10 without spin, by our plane-wave PAW DFT code. That relaxed the cell's atoms again at its volume, to 0.003 eV/Å, and found its force constants by perturbation theory, at 500 eV and Γ. They were interpolated to 4×4×4 wavevectors, with the long-ranged forces of the Born charges. A mode's diffusivity sums its couplings to the others by the heat flux, and we gave that sum's delta function a Gaussian's standard deviation of 1.4 meV, which is four spacings of the lower half of the modes. The modes have Bose–Einstein statistics, and the structure is frozen at every temperature. Anharmonicity, the long free paths of sound waves, any electrons' heat and a film's interfaces are left out.", "known_error": "It usually reads low, and it failed its check on films. For about 55 bulk oxide glasses at room temperature, it gave a median 0.8 of the measured value, and 0.65 to 1.1 for eight in ten. About a quarter of those were measured as diffusivities, which we multiplied by our own heat capacities. For 19 oxide and nitride films the median was 0.8 too, but that range was 0.5 to 1.6, and it predicted the changes between one laboratory's films no better than assuming none. In–Zn and In–Ga–Zn oxides read 0.45 to 0.75, and no oxide of Hf or Zr could be checked. Other temperatures are nearly unchecked, and the cold values can be much lower still, as Si₃N₄'s was at 100 K.", "at_300_k_w_per_m_k": 0.795, "along_x_y_and_z_at_300_k_w_per_m_k": [0.681, 0.903, 0.8], "by_temperature_w_per_m_k": {"100 K": 0.421, "150 K": 0.564, "200 K": 0.665, "250 K": 0.739, "300 K": 0.795, "400 K": 0.872, "500 K": 0.92, "600 K": 0.952}}, "dielectric_response": {"method": "Perturbation theory in r²SCAN+rVV10 by our DFT code, on a shifted 2×2×2 mesh, with the ions' part from the harmonic modes at Γ. One soft mode can dominate that part in a cell.", "known_error": "These weren't themselves checked against measurements. In 356 oxide cells both constants were a median 2% above those of a method in VASP, whose static constant erred by about 25% against measured oxides. That one was 1.6 to 1.8 times too high for five of nine films with much La or Zr, and only 0.4 to 0.6 of the four highest measured constants, those of Nb₂O₅, SrTa₂O₆, LaLuO₃ and a bismuth borate.", "electronic_dielectric_constant": 2.4, "static_dielectric_constant": 6.08, "mean_born_charges_e": {"Li": 1.03, "O": -1.7, "Si": 3.19, "Y": 3.34}}, "run_times": ["r²SCAN+rVV10 relaxation, perturbation theory with a field and Allen–Feldman sums in our DFT code (98 atoms): 348 s on 16 vCPUs (AMD EPYC)."]}